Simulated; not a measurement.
{"formula": "AgCuVO4", "space_group": "I-4", "property": "refractive index and optical absorption", "method": {"name": "r²SCAN by independent particles, moved to HSE06's gap, without excitons, local fields, phonons or spin–orbit coupling", "program": "dft", "known_error": "We have no test on magnets, and in our tests on 54 other crystals with direct gaps over 1.2 eV, it missed the refractive index measured below the gap by 3% on average."}, "notes": ["The onsets share the error of HSE06's gap. In our tests on nine magnetic oxides of copper, HSE06's gap was always wider than the measured one, by 1.4 eV on average.", "The remaining notes are on the crystal's structure and ground state.", "r²SCAN binds monovalent Cu in oxides too weakly against divalent Cu and the metal, by about 0.1 eV for each Cu atom in our test against measurement. So it makes Cu₂O unstable against CuO and Cu, though the real one is stable.", "r²SCAN can choose the wrong magnetic order, or give one to a crystal that really has none."], "caution": "Some of these results are doubtful; see the notes after them.", "structure": {"cell": {"a": 5.585, "c": 6.172}, "sites": [["Ag", "2a", 0, 0, 0], ["Cu", "2b", 0, 0, 0.5], ["V", "2c", 0, 0.5, 0.25], ["O", "8g", 0.1474, 0.2943, 0.41]], "relaxed_in": "r²SCAN", "starting_structure": "a calculated one from the Alexandria database"}, "values": {"refractive_index_at_long_wavelengths": 2.26, "electronic_permittivity": 5.13, "refractive_index_at_589_nm": 2.53, "refractive_index_at_589_nm_by_polarisation": {"across c": 2.57, "along c": 2.45}, "birefringence_at_long_wavelengths": 0.119, "birefringence_at_589_nm": 0.121, "abbe_number": null, "onset_of_direct_absorption_at_1_per_μm_eV": 2.61, "onset_above_band_gap_eV": 0.25, "onset_of_direct_absorption_at_10_per_μm_eV": 2.61, "direct_absorption_at_589_nm_per_μm": 0, "efficiency_of_an_ideal_solar_cell_0.5_μm_thick_by_direct_absorption_percent": 9.1}, "ground_state": {"method": "r²SCAN", "program": "dft", "energy_above_hull_meV_per_atom": 59, "magnetic_order": "antiferromagnetic"}, "notes_on_the_results": {"notes": ["Every transition is moved up by 1.74 eV, which makes the least direct gap 2.61 eV, as in HSE06. The band gap in HSE06 is 2.36 eV, and without phonons nothing is absorbed between the two.", "The transition across r²SCAN's least direct gap is weak: its Kane energy 2|p|²/m is 0.10 eV, as a mean over polarisations (0.13 across c and 0.03 along c). No transition at that point up to 3.0 eV higher has a mean Kane energy of 1 eV. But absorption is strong just above that gap, so the transition across the least direct gap doesn't describe the edge.", "Up to 10 eV, the mean ε₂, smoothed by 0.1 eV, has 6 peaks, of which the lowest in energy and the most prominent are 7.2 at 2.7 eV, 3.9 at 4.4 eV, 5.3 at 6.2 eV and 4.8 at 7.8 eV.", "The mean index rises by 0.8429 from 656 to 486 nm, for an Abbe number of 1.8, which doesn't count, since the crystal absorbs at or near those wavelengths.", "Sunlight (AM1.5G) offers 8.0 mA/cm² above the band gap of 2.36 eV, of which a film 500 nm thick on a mirror, with no reflection at its front, absorbs 4.8 by direct transitions. With only the radiative loss of a perfect absorber with that gap, a film's efficiency would be 9.1%. That is as uncertain as the absorption near the edge.", "The shift exceeds the gap that it corrects, so the strength of the absorption near the edge is uncertain. Where that absorption is strong, the index is uncertain too, even at long wavelengths. In a magnet one shift for all transitions is crude, and those within an ion's own shell, which colour many such crystals, are missing.", "The remaining notes are on the crystal's structure and ground state.", "Another structure of this formula, one from the Materials Project in space group Pnma, lies 47 meV per atom below the crystal.", "Without a U, the gap in r²SCAN of a compound with moments on an open d shell can be several times too narrow."]}, "run_times": {"this_property": ["HSE06 single point with band energies (14 atoms, 32 k-points, bands at 4 k-points, spin-polarised): 40 s on 16 vCPUs (AMD EPYC).", "r²SCAN single point with independent-particle optics (14 atoms, 500 k-points, 127 bands, k·p interpolation between the k-points, spin-polarised): 71 s on 16 vCPUs (AMD EPYC).", "r²SCAN single point with independent-particle optics (14 atoms, 500 k-points, 1 k-point for the optics, 29 empty bands, spin-polarised): 59 s on 16 vCPUs (AMD EPYC).", "Together these used 45 vCPU-minutes."]}}